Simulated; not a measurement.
{"formula": "UH2Br2", "space_group": "C2/m", "property": "refractive index and optical absorption", "method": {"name": "r²SCAN+rVV10 by independent particles, moved to HSE06's gap, without excitons, local fields, phonons or spin–orbit coupling", "program": "dft", "known_error": "We have no test on magnets, and in our tests on 54 other crystals with direct gaps over 1.2 eV, it missed the refractive index measured below the gap by 3% on average."}, "notes": ["Spin–orbit coupling, which is left out, splits a partly filled f shell, and may change the gap and this spectrum markedly.", "The onsets share the error of HSE06's gap. We have no test on such magnets, and in our tests on four magnetic dioxides of actinides HSE06 missed the measured gap by 0.3 eV on average.", "Coordinates of k are in the reciprocal axes of the conventional cell.", "The remaining notes are on the crystal's structure and ground state.", "A partly filled 5f shell has several states in r²SCAN, and a calculation can end in one that is up to 0.1 eV per atom above the lowest, with another gap and another ranking of the magnetic orders. An order of the 5f electrons can distort a crystal far more here than it really does: in our tests it strained a cubic one by 3.5%.", "The ground state's moments on uranium are the spins alone, without the orbital moments that spin–orbit coupling brings. The real moments on uranium, and their order, may be quite different, or they may vanish.", "r²SCAN puts the filled 5f levels of uranium too high and the empty ones too low, so the real gap may be much wider than r²SCAN's, as it was by 1.5 to 2 eV in our tests of three dioxides.", "With spin–orbit coupling a gap in r²SCAN+rVV10 is usually too narrow, so it needn't be nearer the real one than the gap without.", "r²SCAN+rVV10 can choose the wrong magnetic order, or give one to a crystal that really has none."], "structure": {"cell": {"a": 6.469, "b": 3.699, "c": 7.838, "beta": 106.85}, "sites": [["U", "2a", 0, 0, 0], ["H", "4i", 0.3524, 0, 0.0577], ["Br", "4i", 0.2391, 0, 0.7121]], "relaxed_in": "r²SCAN+rVV10", "starting_structure": "a calculated one from the Alexandria database"}, "values": {"refractive_index_at_long_wavelengths": 2.29, "electronic_permittivity": 5.26, "refractive_index_at_589_nm": 2.43, "refractive_index_at_589_nm_by_polarisation": {"nearly perpendicular to the ab plane": 2.24, "along b": 2.49, "at 7° from a": 2.53}, "birefringence_at_long_wavelengths": 0.18, "birefringence_at_589_nm": 0.288, "abbe_number": null, "onset_of_direct_absorption_at_1_per_μm_eV": 2.71, "onset_above_band_gap_eV": 0.1, "onset_of_direct_absorption_at_10_per_μm_eV": 2.74, "direct_absorption_at_589_nm_per_μm": 0, "efficiency_of_an_ideal_solar_cell_0.5_μm_thick_by_direct_absorption_percent": 8.2}, "ground_state": {"method": "r²SCAN+rVV10", "program": "dft", "energy_above_hull_meV_per_atom": 43, "magnetic_order": "ferromagnetic", "kind_of_order_is_decided_in_this_method": false}, "notes_on_the_results": {"notes": ["Every transition is moved up by 2.03 eV, which makes the least direct gap 2.71 eV, as in HSE06. The band gap in HSE06 is 2.61 eV, and without phonons nothing is absorbed between the two.", "The transition across r²SCAN+rVV10's least direct gap, at a point near k = (0.27, 0, −0.4), is weak: its Kane energy 2|p|²/m is 0.09 eV, as a mean over polarisations. No transition at that point up to 3.0 eV higher has a mean Kane energy of 1 eV. But absorption is strong just above that gap, so the transition across the least direct gap doesn't describe the edge.", "The polarisations' onsets lie close together: their spread, from where one reaches 1 per μm to where all do, is 0.08 eV.", "Up to 10 eV, the mean ε₂, smoothed by 0.1 eV, has peaks of 2.3 at 3.1 eV, 1.2 at 4.0 eV, 6.3 at 6.3 eV and 8.4 at 9.4 eV.", "The mean index rises by 0.2050 from 656 to 486 nm, for an Abbe number of 7.0, which doesn't count, since the crystal absorbs at or near those wavelengths.", "Sunlight (AM1.5G) offers 4.9 mA/cm² above the band gap of 2.61 eV, of which a film 500 nm thick on a mirror, with no reflection at its front, absorbs 3.9 by direct transitions. With only the radiative loss of a perfect absorber with that gap, a film's efficiency would be 8.2%. That is as uncertain as the absorption near the edge.", "The shift exceeds the gap that it corrects, so the strength of the absorption near the edge is uncertain. Where that absorption is strong, the index is uncertain too, even at long wavelengths. In a magnet one shift for all transitions is crude, and those within an ion's own shell, which colour many such crystals, are missing. Local fields would lower the index and the absorption most for light polarised perpendicular to its layers. In our tests on four layered semiconductors, that index less the one within the layers was 0.2 to 0.6 too high, so a large birefringence may be half the real one, and a small one many times too small or of the wrong sign. With uranium, spin–orbit coupling could lower the edge by anything from almost nothing to about 1.2 eV, and no value from this spectrum is corrected for that. If p, d or f levels of uranium form a band edge, spin–orbit coupling mixes them, which can brighten a weak or forbidden transition, though not one that parity forbids. r²SCAN+rVV10 misplaces the f levels of uranium, so the transitions from or to them are unreliable.", "The remaining notes are on the crystal's structure and ground state.", "The crystal's relaxation began in space group R-3m with 5 atoms in the primitive cell, and didn't keep that symmetry."]}, "run_times": {"this_property": ["HSE06 single point with band energies, 2 runs (5 atoms, 100 k-points, bands at 7 k-points, spin-polarised): 1.9 to 2.1 min each on 16 vCPUs (AMD EPYC).", "PBEsol+U single point, 2 runs (5 atoms, 30 k-points, spin-polarised): 5 to 12 s each on 4 vCPUs (Intel Xeon).", "PBEsol+U search for the lowest filling of the orbitals (5 atoms, 30 k-points, spin-polarised, light settings): 19 s on 4 vCPUs (Intel Xeon 6975P-C).", "r²SCAN+rVV10 single point with independent-particle optics, 2 runs (5 atoms, 400 k-points, spin-polarised): 1.8 min (1 k-point for the optics, 20 empty bands) and 8.3 min (31 empty bands, k·p interpolation between the k-points) on 4 vCPUs (Intel Xeon).", "Together these used 1.8 vCPU-hours."]}}